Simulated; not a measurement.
{"formula": "Pb5Zr4TiO15", "space_group": "P1", "property": "surface energy and band edges", "of": {"face": "(1 0 3)", "terminations": ["Zr4TiO10, with Pb5O5 at 1.92 Å beneath it as cut", "Pb5O5, with Zr4TiO10 at 1.92 Å beneath it as cut"]}, "method": {"name": "r²SCAN on a slab", "program": "dft"}, "notes": ["The slab's two sides differ, so its energy and stress are their means, and any pair of numbers is in the order of the terminations.", "The slab is bare and stoichiometric. A learned potential (PET-OMat) chose its cut.", "The values leave out spin–orbit coupling.", "The remaining notes are on the crystal's structure and ground state.", "In a wide-gap oxide of Ti, V, Nb, Ta, Mo or W, the gap in r²SCAN is typically 0 to 15% below the measured edge of absorption, by our tests."], "caution": "Some of these results are doubtful; see the notes after them.", "values": {"mean_surface_energy_J_per_m2": null, "ionisation_energy_eV": null, "electron_affinity_eV": null}, "structure": {"cell": {"a": 5.825, "b": 5.89, "c": 24.029, "alpha": 83.4, "beta": 90.34, "gamma": 59.96}, "sites": [["Pb", "1a", 0, 0, 0], ["Pb", "1a", 0.0568, 0.8181, 0.2904], ["Pb", "1a", 0.1704, 0.603, 0.5921], ["Pb", "1a", 0.2829, 0.4014, 0.898], ["Pb", "1a", 0.3825, 0.2033, 0.1925], ["Pb", "1a", 0.4654, 0.0055, 0.4911], ["Pb", "1a", 0.5763, 0.8034, 0.795], ["Pb", "1a", 0.6695, 0.6128, 0.0954], ["Pb", "1a", 0.7619, 0.404, 0.3856], ["Pb", "1a", 0.8738, 0.2029, 0.6939], ["Zr", "1a", 0.0475, 0.8492, 0.1472], ["Zr", "1a", 0.146, 0.6434, 0.4446], ["Zr", "1a", 0.252, 0.4439, 0.7493], ["Zr", "1a", 0.4387, 0.0493, 0.3431], ["Zr", "1a", 0.5507, 0.8425, 0.6476], ["Zr", "1a", 0.6589, 0.6446, 0.9517], ["Zr", "1a", 0.8461, 0.2439, 0.5459], ["Zr", "1a", 0.9531, 0.0431, 0.8506], ["Ti", "1a", 0.3514, 0.2534, 0.0488], ["Ti", "1a", 0.7457, 0.4535, 0.2441], ["O", "1a", 0.0075, 0.3999, 0.0098], ["O", "1a", 0.0494, 0.4025, 0.5046], ["O", "1a", 0.0565, 0.9001, 0.5018], ["O", "1a", 0.0794, 0.7062, 0.805], ["O", "1a", 0.1003, 0.2053, 0.2906], ["O", "1a", 0.1144, 0.1938, 0.7932], ["O", "1a", 0.1838, 0.0029, 0.6066], ["O", "1a", 0.2332, 0.0059, 0.1021], ["O", "1a", 0.236, 0.4917, 0.1025], ["O", "1a", 0.2819, 0.2985, 0.4009], ["O", "1a", 0.3147, 0.7889, 0.3877], ["O", "1a", 0.3374, 0.7839, 0.8954], ["O", "1a", 0.4074, 0.5973, 0.2025], ["O", "1a", 0.4556, 0.6014, 0.708], ["O", "1a", 0.4641, 0.0968, 0.7056], ["O", "1a", 0.4781, 0.9216, 0.0047], ["O", "1a", 0.5013, 0.4023, 0.0004], ["O", "1a", 0.5312, 0.3875, 0.4886], ["O", "1a", 0.5855, 0.2047, 0.8101], ["O", "1a", 0.6295, 0.2122, 0.2991], ["O", "1a", 0.6346, 0.6964, 0.2961], ["O", "1a", 0.6763, 0.5018, 0.603], ["O", "1a", 0.712, 0.9907, 0.5895], ["O", "1a", 0.707, 1.0014, 0.0952], ["O", "1a", 0.7881, 0.8005, 0.3994], ["O", "1a", 0.8536, 0.7967, 0.9083], ["O", "1a", 0.8512, 0.2954, 0.9095], ["O", "1a", 0.8807, 0.1157, 0.2015], ["O", "1a", 0.9049, 0.5947, 0.1955], ["O", "1a", 0.9396, 0.5856, 0.6906]], "relaxed_in": "r²SCAN", "starting_structure": "a calculated one from the Materials Project", "slab": {"atoms": 250, "thickness_A": 20.6, "surface_cell": {"a": 5.89, "b": 29.19, "gamma": 90.2}}}, "ground_state": {"method": "r²SCAN", "program": "dft", "energy_above_hull_meV_per_atom": 35, "magnetic_order": "none"}, "notes_on_the_results": {"notes": ["As cut, the slab has an electric field inside, from a polar cut or from charge that passes between its sides, and it wasn't relaxed. Another termination of this face needn't have one. Such a field tilts a slab's levels, and makes its energy depend on its thickness. So its figures are unreliable, and none is given as a value.", "The cut breaks 5.8 Pb–O (2.58 to 2.78 Å), 4.7 Zr–O (2.03 to 2.06 Å) and 1.2 Ti–O (1.92 to 1.93 Å) bonds per nm², besides 1.7 Pb–O (2.81 to 3.01 Å) contacts, for the two new faces together."], "on_the_method": {"known_error": "None applies, since it gives no value."}}, "run_times": {"this_property": ["The learned potential PET-OMat, first guess at the structure, which DFT may not use (50 atoms): 18 s on 4 vCPUs (AMD EPYC).", "The learned potential PET-OMat, screening and relaxations of candidate slabs, 11 runs: from 11 s (at most 128 atoms) to 24 min (at most 200 atoms, 20 faces) on 16 vCPUs, summing to 54 min.", "r²SCAN single point, 24 runs: from 33 s (50 atoms, 24 k-points) to 17 min (100 atoms, 100 k-points, cell with vacuum) on 16 vCPUs, summing to 2.2 h.", "r²SCAN single point, 10 runs (cell with vacuum): from 13 min (250 atoms, 20 k-points) to 40 min (300 atoms, 18 k-points) on 32 vCPUs (Intel Xeon), summing to 4.3 h.", "r²SCAN single point with band energies (50 atoms, 16 k-points, bands at 1 k-point): 48 s on 16 vCPUs (Intel Xeon).", "HSE06 single point with band energies (50 atoms, 16 k-points, bands at 4 k-points): 2.1 min on 32 vCPUs (Intel Xeon).", "Together these used 187 vCPU-hours.", "These runs were for 11 cuts of its faces together."]}}